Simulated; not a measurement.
{"formula": "Na3P4", "space_group": "R-3c", "property": "relaxed structure and formation energy", "method": {"name": "r²SCAN", "program": "dft", "known_error": "On compounds other than oxides and halides in our tests, it missed measured formation enthalpies by 0.06 eV per atom and volumes by 1.6% on average. Its competing phases and elements may have used any of our builds. Put on one zero, their energies agreed within 0.13 meV per atom in nine of ten, but about one magnetic run in fifty ended in another state."}, "notes": ["A learned potential took the relaxation's first steps, and DFT finished it. No distortion of lower symmetry was looked for, except any that an order of spins or orbitals brings, so the crystal may be unstable against one.", "The hull is built from a list of measured and predicted phases of these elements, in the same method. Most of those were relaxed by a learned potential and then loosely by DFT, which in a few left the potential's cell as it was.", "A label such as P1 counts that element's sites, in the structure's order.", "The formation energy is relative to bcc Na and black P (measured enthalpies usually start from red P or else from white P, which lies higher).", "Our list of phases has no other structure of this formula, so none was compared.", "The gap in r²SCAN is typically 20 to 30% too narrow, by our tests."], "structure": {"cell": {"a": 8.431, "c": 31.936}, "sites": [["Na", "36f", -0.0003, 0.3973, 0.3677], ["P", "12c", 0, 0, 0.0863], ["P", "36f", 0.0195, 0.2574, 0.8902]], "relaxed_in": "r²SCAN", "before_relaxation": {"source": "a calculated one from the Open Quantum Materials Database", "space_group": "R-3c", "cell": {"a": 8.459, "c": 31.808}, "sites": [["Na", "36f", 0.0009, 0.3969, 0.3674], ["P", "12c", 0, 0, 0.0855], ["P", "36f", 0.0204, 0.2573, 0.8902]]}}, "values": {"formation_energy_eV_per_atom": -0.432, "energy_above_hull_meV_per_atom": 44, "cohesive_energy_eV_per_atom": 2.83, "band_gap_eV": 1.66, "gap_is_direct": false, "least_direct_gap_eV": 1.8, "density_g_per_cm3": 1.95, "volume_Å3_per_atom": 23.4, "magnetic_order": "none", "dimensions_of_bonding": 3, "is_polar": false, "nearest_neighbours_Å": {"P–P": 2.19, "Na–P": 2.88}, "neighbours": {"Na": "6 P at 2.88 to 3.15 Å [2 more P at 3.66 to 3.73 Å]", "P1": "3 P at 2.22 Å and 3 Na at 3.07 Å", "P2": "2 P at 2.19 and 2.22 Å (104° apart) and 5 Na at 2.88 to 3.15 Å"}, "shortest_distances_of_other_pairs_Å": {"Na–Na": 3.27}, "lowest_mixture_of_other_formulas": [{"formula": "NaP", "space_group": "P2_1/c", "share_of_atoms": 0.643, "formation_energy_eV_per_atom": -0.514, "structure_is_by_analogy": true}, {"formula": "Na3P7", "space_group": "P2_12_12_1", "share_of_atoms": 0.357, "formation_energy_eV_per_atom": -0.406, "structure_is_by_analogy": true}], "energy_above_that_mixture_meV_per_atom": 44}, "notes_on_the_results": {"notes": ["Through its 6 P, Na shares edges with 7 Na, and corners with 8 Na (Na–P–Na 97 to 155°).", "The NaP in the mixture lies 4 meV per atom below a measured form, which is in space group P2_12_12_1 (COD 1528277).", "No moments survive from a start with parallel spins.", "The band gap is indirect, from a point near k = (0, 0.39, 0.78) to a point near k = (0.11, 0.04, 0). At their nearest, the two edges' k-points lie 0.27 Å⁻¹ apart. The least direct gap lies at a point near k = (0.14, 0.14, 0). Here k is in the reciprocal axes of the conventional cell."]}, "run_times": {"relaxation_and_ground_state": ["The learned potential PET-MAD, first guess at the structure, which DFT may not use (28 atoms): 14 s on 4 vCPUs (AMD EPYC).", "r²SCAN single point (28 atoms, 16 k-points, spin-polarised): 23 s on 4 vCPUs (Intel Xeon).", "r²SCAN single point (28 atoms, 108 k-points): 9 s on 16 vCPUs (Intel Xeon).", "r²SCAN relaxation (28 atoms, 16 k-points, 5 steps): 10 s on 16 vCPUs (Intel Xeon).", "r²SCAN single point with band energies, 4 runs (28 atoms, 16 k-points): from 5 s to 14 s (both of those: bands at 15 k-points) on 16 vCPUs, summing to 37 s.", "Together these used 17 vCPU-minutes."]}}